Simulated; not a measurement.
{"series": "Permittivity and gap: rock-salt MO with 1 Ba for M in 16 formula units, stress-free", "what_changes": "M", "about": "These values are gathered from the members' own records, and the series may have further members that aren't given here. A pair of members is compared in the methods that have both. The methods disagree on it if two put it in opposite orders, each by more than any stated margin, and it's otherwise too close to tell if one is within that margin. Signs are counted likewise. A percentage is null where the mean size is within the margin. Agreement between methods doesn't show that they're right.", "quantities": [{"quantity": "1000 over the mean static permittivity", "methods_and_checks": [{"for": ["Ca", "Sr"], "about": "DFT in VASP at 0 K, in small ordered cells, from structures that the learned potential PET-MAD proposed. Each functional has its own relaxations. Of the checks against measurements that bear on such cells, r²SCAN+rVV10 passed 2 and missed 1, as the members' records say. It missed the check of changes with doping and alloying. A doped cell is one arrangement in one shape of cell, either of which can decide the sign of a change."}, {"for": ["Mg"], "about": "DFT in VASP at 0 K, in small ordered cells, from structures that the learned potential PET-MAD proposed. Each functional has its own relaxations. Of the checks against measurements that bear on such cells, r²SCAN+rVV10 passed 2 and missed 1, as the members' records say. It missed the check of changes with doping and alloying. A doped cell is one arrangement in one shape of cell, either of which can decide the sign of a change. Measured films of about Mg₁₃Be₃O₁₆ have a permittivity of 18 (Lee and others), nearly twice MgO's, which this method misses: r²SCAN+rVV10 gives about 9.6, against MgO's 9.5."}], "members": [{"member": "Ca", "r²SCAN+rVV10": 58.0, "PBEsol": 50.8, "LDA": 53.0}, {"member": "Mg", "r²SCAN+rVV10": 47.3, "PBEsol": 47.7, "LDA": 50.1}, {"member": "Sr", "r²SCAN+rVV10": 53.9, "PBEsol": 46.1, "LDA": 48.9}], "agreement": {"margin": 0.6, "all methods": {"on_each_member's_sign": {"agree": 3, "disagree": 0}, "on_each_pair's_order": {"agree": 2, "disagree": 1}}, "PBEsol against r²SCAN+rVV10": {"on_each_member's_sign": {"agree": 3, "disagree": 0}, "on_each_pair's_order": {"agree": 2, "disagree": 1}, "mean_difference": -4.87, "mean_absolute_difference_as_percent_of_the_mean_size": 9.7, "mean_absolute_difference_in_changes_between_members_as_percent_of_their_mean_size": 76.6}, "LDA against r²SCAN+rVV10": {"on_each_member's_sign": {"agree": 3, "disagree": 0}, "on_each_pair's_order": {"agree": 2, "disagree": 1}, "mean_difference": -2.4, "mean_absolute_difference_as_percent_of_the_mean_size": 8.0, "mean_absolute_difference_in_changes_between_members_as_percent_of_their_mean_size": 72.9}}}, {"quantity": "the permittivity between fields of ±1 MV/cm along the most polarisable axis", "methods_and_checks": ["DFT in VASP at 0 K, in small ordered cells, from structures that the learned potential PET-MAD proposed. Each functional has its own relaxations. For such cells it has no check against measurements. A doped cell is one arrangement in one shape of cell, either of which can decide the sign of a change."], "members": [{"member": "Ca", "r²SCAN+rVV10": 17.2, "PBEsol": 19.7, "LDA": 18.8}, {"member": "Mg", "r²SCAN+rVV10": 21.0, "PBEsol": 20.9, "LDA": 19.9}, {"member": "Sr", "r²SCAN+rVV10": 18.5, "PBEsol": 21.6, "LDA": 20.5}], "agreement": {"margin": 0.6, "all methods": {"on_each_member's_sign": {"agree": 3, "disagree": 0}, "on_each_pair's_order": {"agree": 2, "disagree": 1}}, "PBEsol against r²SCAN+rVV10": {"on_each_member's_sign": {"agree": 3, "disagree": 0}, "on_each_pair's_order": {"agree": 2, "disagree": 1}, "mean_difference": 1.83, "mean_absolute_difference_as_percent_of_the_mean_size": 10.1, "mean_absolute_difference_in_changes_between_members_as_percent_of_their_mean_size": 84.2}, "LDA against r²SCAN+rVV10": {"on_each_member's_sign": {"agree": 3, "disagree": 0}, "on_each_pair's_order": {"agree": 2, "disagree": 0, "too_close_to_tell": 1}, "mean_difference": 0.833, "mean_absolute_difference_as_percent_of_the_mean_size": 8.3, "mean_absolute_difference_in_changes_between_members_as_percent_of_their_mean_size": 81.6}}}, {"quantity": "the gap, in eV", "methods_and_checks": ["DFT in VASP at 0 K, in small ordered cells, from structures that the learned potential PET-MAD proposed. Each functional has its own relaxations, but for the hybrids and any G₀W₀, which are on the r²SCAN+rVV10 structures. Of the checks against measurements that bear on such cells, HSE06 passed 1 and missed none, as the members' records say. A doped cell is one arrangement in one shape of cell, either of which can decide the sign of a change."], "members": [{"member": "Ca", "r²SCAN+rVV10": 3.77, "PBEsol": 3.17, "LDA": 3.0, "HSE06": 4.97, "dielectric-dependent hybrid": 5.77}, {"member": "Mg", "r²SCAN+rVV10": 4.7, "PBEsol": 3.72, "LDA": 3.98, "HSE06": 5.63, "dielectric-dependent hybrid": 6.83}, {"member": "Sr", "r²SCAN+rVV10": 3.48, "PBEsol": 2.94, "LDA": 2.8, "HSE06": 4.57, "dielectric-dependent hybrid": 5.36}], "agreement": {"margin": 0.02, "all methods": {"on_each_member's_sign": {"agree": 3, "disagree": 0}, "on_each_pair's_order": {"agree": 3, "disagree": 0}}, "PBEsol against r²SCAN+rVV10": {"on_each_member's_sign": {"agree": 3, "disagree": 0}, "on_each_pair's_order": {"agree": 3, "disagree": 0}, "mean_difference": -0.707, "mean_absolute_difference_as_percent_of_the_mean_size": 17.7, "mean_absolute_difference_in_changes_between_members_as_percent_of_their_mean_size": 36.1}, "LDA against r²SCAN+rVV10": {"on_each_member's_sign": {"agree": 3, "disagree": 0}, "on_each_pair's_order": {"agree": 3, "disagree": 0}, "mean_difference": -0.723, "mean_absolute_difference_as_percent_of_the_mean_size": 18.2, "mean_absolute_difference_in_changes_between_members_as_percent_of_their_mean_size": 7.4}, "HSE06 against r²SCAN+rVV10": {"on_each_member's_sign": {"agree": 3, "disagree": 0}, "on_each_pair's_order": {"agree": 3, "disagree": 0}, "mean_difference": 1.07, "mean_absolute_difference_as_percent_of_the_mean_size": 26.9, "mean_absolute_difference_in_changes_between_members_as_percent_of_their_mean_size": 22.1}, "dielectric-dependent hybrid against r²SCAN+rVV10": {"on_each_member's_sign": {"agree": 3, "disagree": 0}, "on_each_pair's_order": {"agree": 3, "disagree": 0}, "mean_difference": 2.0, "mean_absolute_difference_as_percent_of_the_mean_size": 50.3, "mean_absolute_difference_in_changes_between_members_as_percent_of_their_mean_size": 20.5}}}]}